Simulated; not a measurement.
{"material": "amorphous H₄₈Si₃₀C₁₇N₅ at 2.214 g/cm³", "nominal_atomic_percent": {"C": 17.0, "H": 48.0, "N": 5.0, "Si": 30.0}, "how_its_cells_were_made": "Learned potentials (NEPs) cooled 6 melts of about 152 atoms (starting temperature 3200 to 3700 K) at 7.2 to 33 K/ps, at the stated density. Of several coolings of each, the amorphous one of lowest energy was annealed by the learned potential PET-MAD. The amorphous ones were 6 from the NEP fitted to PBEsol. VASP, in r²SCAN+rVV10 without spin, then relaxed each glass's atoms at 0 K. Springs hindered gas molecules from forming while it was hot. The density is an input. So fast a quench leaves far more dangling bonds than a real film has, and the composition may really crystallise or unmix.", "remarks": ["Some of these results are doubtful; see the notes after them."], "cells": 6, "density": {"method": "It's an input.", "g_per_cm3": 2.21}, "pressure": {"method": "The static pressure at that density, in r²SCAN+rVV10 by our DFT code.", "known_error": "It was within 1.5 GPa of VASP's in 19 films. It depends on the quench, and isn't a prediction of a deposited film's stress.", "gpa": 7.2}, "thermal_conductivity": {"method": "Calculated by the harmonic theory of Allen and Feldman, in r²SCAN+rVV10 without spin, by our plane-wave PAW DFT code. That relaxed each cell's atoms again at its volume, to 0.003 eV/Å, and found its force constants by perturbation theory, at 500 eV and the k-point (¼, ¼, ¼). They were interpolated to 4×4×4 wavevectors, with the long-ranged forces of the Born charges. A mode's diffusivity sums its couplings to the others by the heat flux, and we gave that sum's delta function a Gaussian's standard deviation of 1.6 to 1.7 meV, which is four spacings of the lower half of the modes. The modes have Bose–Einstein statistics, and the structure is frozen at every temperature. Anharmonicity, the long free paths of sound waves, any electrons' heat and a film's interfaces are left out.", "known_error": "It failed its check, and can read far too low. For 17 films of silicon nitride, silicon and carbon at room temperature, it gave a median 0.7 of the measured value, and 0.4 to 1.0 for eight in ten. It told them apart no better than one constant does. Hydrogenated silicon came out at a third of the measured value, and a bulk diamond-like carbon at under a tenth. Three carbon films read 0.8 to 1.5 at room temperature, and 0.4 to 0.9 at 100 K.", "numerical_tests": "In tests on ten networks' cells, more k-points moved the value at 300 K by 1% or less, and the Born charges' forces by up to 3%. Twice the atoms raised silicon's by 11%. VASP's force constants, with our own sum, agreed within about 1% in one cell.", "cautions": ["Some of these results are doubtful; see the notes after them."], "at_300_k_w_per_m_k": 0.841, "its_standard_error_over_the_cells": 0.009, "by_cell_at_300_k_w_per_m_k": {"1": 0.875, "2": 0.805, "3": 0.852, "4": 0.838, "5": 0.843, "6": 0.832}, "thermal_diffusivity_at_300_k_mm2_per_s": 0.411, "by_temperature_w_per_m_k": {"100 K": 0.36, "150 K": 0.527, "200 K": 0.655, "250 K": 0.758, "300 K": 0.841, "400 K": 0.96, "500 K": 1.04, "600 K": 1.09}, "notes_on_the_results": {"cautions": ["In cells 3 and 5, halving or doubling the Gaussian changes the value at 100 K by 11%."]}}, "minimum_thermal_conductivity": {"method": "Cahill and Pohl's formula, for comparison, with the speeds of sound from Voigt's averages of VASP's r²SCAN+rVV10 elastic constants. For those a learned potential proposed how the ions follow a strain.", "known_error": "For 17 films, the value at 300 K was a median 0.75 of the measured one, and 0.55 to 1.5 for eight in ten. It told them apart no better than one constant does.", "longitudinal_and_transverse_speeds_km_per_s": [8.13, 4.5], "at_300_k_w_per_m_k": 1.6, "at_high_temperature_w_per_m_k": 2.2}, "thermodynamics": {"method": "Our harmonic sums over the same r²SCAN+rVV10 modes of our DFT code, at constant volume.", "known_error": "They weren't checked against measurements. They leave out anharmonicity, expansion, the glass transition and the configurational entropy.", "heat_capacity_j_per_g_k": {"100 K": 0.236, "150 K": 0.416, "200 K": 0.595, "250 K": 0.768, "300 K": 0.925, "400 K": 1.18, "500 K": 1.36, "600 K": 1.49}, "vibrational_entropy_at_300_k_j_per_k_and_mole_of_atoms": 8.19, "zero_point_energy_mev_per_atom": 170.0}, "vibrations": {"method": "Our sums over the same harmonic r²SCAN+rVV10 modes and Allen–Feldman diffusivities of our DFT code, with the cells pooled. A participation ratio is 1 where all atoms share a mode's energy equally.", "known_error": "They weren't checked against measurements. In four cells of various glasses, VASP's wavenumbers agreed within about 5 cm⁻¹ (root mean square). So small a cell describes the lowest band poorly, and overstates a localised mode's participation ratio.", "columns": ["per cent of the modes", "their mean diffusivity in mm²/s", "per cent of the conductivity at 300 K", "their mean participation ratio at Γ", "per cent of the infrared intensity at Γ, by the Born charges of every cell"], "by_wavenumber_per_cm": {"0 to 200": [7.8, 0.844, 35.8, 0.21, 0.4], "200 to 400": [17.2, 0.475, 39.1, 0.27, 1.4], "400 to 600": [11.6, 0.254, 10.7, 0.26, 3.7], "600 to 800": [16.4, 0.187, 7.0, 0.25, 36.0], "800 to 1000": [22.1, 0.208, 6.8, 0.27, 38.3], "1000 to 1200": [8.5, 0.07, 0.6, 0.1, 4.9], "1200 to 1400": [0.4, 0.001, 0.0, 0.01, 0.2], "1400 to 1600": [0.1, 0.001, 0.0, 0.01, 0.2], "1800 to 2000": [0.2, 0.005, 0.0, 0.01, 0.9], "2000 to 2200": [1.6, 0.004, 0.0, 0.01, 2.9], "2200 to 2400": [11.2, 0.011, 0.0, 0.02, 9.8], "2400 to 2600": [0.6, 0.001, 0.0, 0.01, 0.4], "2800 to 3000": [0.5, 0.0, 0.0, 0.01, 0.1], "3000 to 3200": [1.4, 0.0, 0.0, 0.01, 0.2], "3200 to 3400": [0.1, 0.0, 0.0, 0.01, 0.1], "3400 to 3600": [0.2, 0.0, 0.0, 0.01, 0.2]}}, "dielectric_response": {"method": "Perturbation theory in r²SCAN+rVV10 by our DFT code, on a shifted 2×2×2 mesh, with the ions' part from the harmonic modes at Γ. One soft mode can dominate that part in a cell, so these are medians over every cell.", "known_error": "These weren't checked against measurements, and defect levels in a quenched cell's gap can inflate them. In 16 cells the electronic constant was a median 7% above that of a method in VASP, and the static one 11%.", "electronic_dielectric_constant": 4.97, "static_dielectric_constant": 7.81, "mean_born_charges_e": {"C": -2.22, "H": -0.41, "N": -2.6, "Si": 2.37}}, "notes_on_the_results": {"remarks": ["The cells together hold free molecules, which a real film might lose: 1 H4Si."]}, "run_times": ["r²SCAN+rVV10 relaxation, perturbation theory with a field and Allen–Feldman sums in our DFT code, 6 runs (150 to 154 atoms): 919 to 1,657 s each on 16 vCPUs (AMD EPYC)."]}